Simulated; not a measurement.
{"formula": "CeIrIn", "space_group": "P-62m", "property": "phonon-limited electrical resistivity", "method": {"name": "An attempt at harmonic phonons and their coupling to the electrons by linear response in r²SCAN, without spin–orbit coupling, and then at the Boltzmann equation, whose result our own script scales to the converged plasma energy", "program": "dft", "known_error": "In our tests it gave 0.35 to 1.6 times the measured resistivities of 37 compounds, and typically 0.85 times, but no crystal in those tests has f electrons among its bands."}, "notes": ["The remaining notes are on the crystal's structure and ground state.", "r²SCAN leaves the 4f electron of trivalent Ce at the Fermi level, which can make an insulator a metal. A partly filled 4f shell has several states in r²SCAN, and a calculation can end in one that is up to 0.1 eV per atom above the lowest."], "caution": "Some of these results are doubtful; see the notes after them.", "values": {"resistivity_300K_microohm_cm": null}, "structure": {"cell": {"a": 7.535, "c": 4.002}, "sites": [["Ce", "3f", 0.4129, 0, 0], ["Ir", "1a", 0, 0, 0], ["Ir", "2d", "1/3", "2/3", 0.5], ["In", "3g", 0.7496, 0, 0.5]], "relaxed_in": "r²SCAN", "starting_structure": "a calculated one from the Materials Project"}, "ground_state": {"method": "r²SCAN", "program": "dft", "energy_above_hull_meV_per_atom": 0, "magnetic_order": "antiferromagnetic", "kind_of_order_is_decided_in_this_method": false}, "notes_on_the_results": {"notes": ["No value is given. The ground state has moments, which a run in PBEsol didn't keep, and this calculation is of the crystal without them.", "The run's numbers follow all the same. They may be far off.", "The DFT code relaxed the crystal again in r²SCAN, where its volume is 0.2% smaller. Linear response gave its harmonic phonons and their coupling to the electrons, on a mesh that stands for a supercell 12 Å wide. The electrons' smearing of 0.4 eV, with which the phonons were calculated, can hide a weak charge-density wave. For the sums over the Fermi surface, the phonons and their coupling were interpolated onto a much denser mesh.", "By the Boltzmann equation, phonons give a perfect crystal 80.4 μΩ cm at 300 K, as the inverse of its mean conductivity. It is 99.0 in the plane of a and b, and 58.4 along c.", "Carriers, in r²SCAN: a plasma energy of 2.20 eV, 1.26 states per eV per atom at the Fermi level, and a root mean square speed of 0.18 × 10⁶ m/s. The plasma energy is a root mean square over directions. It is 1.90 in the plane of a and b, and 2.71 along c.", "Scattering: λ = 0.30, and λ_tr = 0.35 with each collision counted by how much it turns the current. Half of λ_tr comes from phonons under 9.0 meV. The lifetime, by Drude's formula, is 12.5 fs.", "In μΩ cm, the resistivity is 1207 λ_tr over the square of the plasma energy in eV, times 0.99 for how fully 300 K excites the phonons, and times 0.95 for the rest: the current favours the states that scatter least, and the bands change within kT of the Fermi level. With only the temperature and the phonons' excitation changed, as in Ziman's formula, it rises by 0.343% per K at 300 K, and falls to 17.2 μΩ cm at 77 K, where that formula errs high. Half of the resistivity at 77 K comes from phonons under 7.9 meV.", "The mean free path, weighted by the current, is 2.82 nm. That is so short that a real crystal's resistivity would begin to saturate, below this value. A square wire 8 nm wide along c, the best of three directions at right angles, would have 70.5 μΩ cm, if its walls scatter every electron diffusely. Wires in other directions may differ: in our two tests on cubic metals, they gave up to 7% more in NiAl, and about twice as much in ReO₃.", "By Drude's formula, the resistivity is scaled from the plasma energy on the Fermi surface's mesh to the converged one. The mean free path isn't scaled, and its change with the mesh isn't given. With an eighth of the points on the mesh for the Fermi surface, the resistivity comes out within 1%, and the wire's differs by under 1%. The full mesh's density of states is within 3% of the converged one. The phonons' own mesh wasn't refined. At q = (0, 0, 0.5) and q = (0.5, 0, 0.5) in the reciprocal axes of the cell that is given, where a distortion would double the primitive cell, the phonons are merely interpolated, so an instability there could be missed.", "r²SCAN treats the f electrons of Ce as ordinary band electrons, which is wrong where they are nearly localised. Their repulsion, which is left out, makes them heavier and scatters the carriers, so the real resistivity may be several times higher. Spin–orbit coupling is left out, which may matter with Ce and Ir.", "The remaining notes are on the crystal's structure and ground state.", "The magnetic order is undecided, since the lowest states are too close to rank with confidence. DFT often gives a metal weak moments that the real one lacks, so this one's may not be real.", "Spin–orbit coupling takes the ground state's largest spin moment from 0.45 to 0.26 μB."]}, "run_times": {"this_property": ["r²SCAN single point, 2 runs (9 atoms): 17 s (54 k-points) and 47 s (637 k-points) on 4 vCPUs (Intel Xeon).", "r²SCAN relaxation (9 atoms, 225 k-points, 4 steps): 42 s on 4 vCPUs (Intel Xeon).", "r²SCAN DFPT electron–phonon coupling with its ground state, Boltzmann resistivity and Eliashberg equations (9 atoms, 324 k-points, 12-point q-mesh, 6,144-point fine k- and q-mesh): 23 min on 60 vCPUs (Intel Xeon).", "Together these used 24 vCPU-hours."]}}